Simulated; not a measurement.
{"formula": "La2Ni2O5", "space_group": "P4_2/m", "property": "infrared spectrum", "method": {"name": "r²SCAN+U (U = 2.4 eV on Ni), from the harmonic vibrations at Γ and the Born charges", "program": "dft", "known_error": "In our tests of r²SCAN on 200 measured infrared and Raman lines of 41 crystals, half of the frequencies were within 1.6% and nine in ten within 7%, soft ones worst, but no intensity was compared with a measurement."}, "notes": ["By symmetry, the optical modes are 7Ag + 8Bg + 6Eg, seen in Raman spectra alone; 5Au + 7Eu, seen in infrared spectra alone; and 5Bu, seen in neither.", "Only a few kinds of bond are examined in naming a mode's motion, so it may also stretch others.", "The lines are at their harmonic, transverse frequencies. Stability away from Γ wasn't calculated. Intensities are areas, averaged over directions and for a mole of the formula as it's written. A relative one has the largest as 100, and is null where symmetry forbids the line. Brackets give the direction of the field that is absorbed. Only the main shares of the kinetic energy are given.", "The remaining notes are on the crystal's structure and ground state.", "In a compound of low-spin Fe, Co or Ni without moments, the gap in r²SCAN+U can be too wide as well as too narrow."], "caution": "The crystal's structure or ground state is in some doubt; see the notes after the results.", "structure": {"cell": {"a": 6.631, "c": 5.386}, "sites": [["La", "4j", 0.1089, 0.27, 0], ["Ni", "4j", 0.4124, 0.6734, 0], ["O", "2e", 0, 0, 0.25], ["O", "8k", 0.2233, 0.5879, 0.2443]], "relaxed_in": "r²SCAN+U (U = 2.4 eV on Ni)", "starting_structure": "a guess, made by putting other elements into another crystal's structure, and relaxing or resizing it with learned potentials"}, "values": {"infrared_active_lines": 12, "strongest_line_cm-1": 378, "its_intensity_km_per_mol": 1831, "total_intensity_km_per_mol": 5725, "highest_polar_longitudinal_frequency_cm-1": 606, "lines": [{"frequency_cm-1": 101, "symmetry": "Ag", "relative_intensity": null, "raman_active": true, "kinetic_energy": "La 85%"}, {"frequency_cm-1": 108, "symmetry": "Eg", "relative_intensity": null, "raman_active": true, "kinetic_energy": "La 88%"}, {"frequency_cm-1": 121, "symmetry": "Bg", "relative_intensity": null, "raman_active": true, "kinetic_energy": "La 92%"}, {"frequency_cm-1": 123, "symmetry": "Eu (⊥ c)", "relative_intensity": 9, "raman_active": false, "kinetic_energy": "La 74%, Ni 19%"}, {"frequency_cm-1": 138, "symmetry": "Au (∥ c)", "relative_intensity": 9, "raman_active": false, "kinetic_energy": "Ni 44%, La 35%, O 21%"}, {"frequency_cm-1": 163, "symmetry": "Eu (⊥ c)", "relative_intensity": 29, "raman_active": false, "kinetic_energy": "La 59%, Ni 32%"}, {"frequency_cm-1": 165, "symmetry": "Bg", "relative_intensity": null, "raman_active": true, "kinetic_energy": "Ni 47%, O 30%, La 23%"}, {"frequency_cm-1": 179, "symmetry": "Bg", "relative_intensity": null, "raman_active": true, "kinetic_energy": "La 79%"}, {"frequency_cm-1": 179, "symmetry": "Bu", "relative_intensity": null, "raman_active": false, "kinetic_energy": "La 95%"}, {"frequency_cm-1": 202, "symmetry": "Ag", "relative_intensity": null, "raman_active": true, "kinetic_energy": "Ni 61%, O 23%, La 16%"}, {"frequency_cm-1": 206, "symmetry": "Eg", "relative_intensity": null, "raman_active": true, "kinetic_energy": "Ni 57%, O 33%"}, {"frequency_cm-1": 227, "symmetry": "Ag", "relative_intensity": null, "raman_active": true, "kinetic_energy": "La 87%"}, {"frequency_cm-1": 228, "symmetry": "Bg", "relative_intensity": null, "raman_active": true, "kinetic_energy": "Ni 94%"}, {"frequency_cm-1": 248, "symmetry": "Ag", "relative_intensity": null, "raman_active": true, "kinetic_energy": "Ni 85%"}, {"frequency_cm-1": 251, "symmetry": "Eu (⊥ c)", "relative_intensity": 3, "raman_active": false, "kinetic_energy": "Ni 88%"}, {"frequency_cm-1": 308, "symmetry": "Eg", "relative_intensity": null, "raman_active": true, "kinetic_energy": "O 97%"}, {"frequency_cm-1": 312, "symmetry": "Au (∥ c)", "relative_intensity": 36, "raman_active": false, "kinetic_energy": "O 94%"}, {"frequency_cm-1": 320, "symmetry": "Bu", "relative_intensity": null, "raman_active": false, "kinetic_energy": "Ni 77%, O 20%"}, {"frequency_cm-1": 327, "symmetry": "Bu", "relative_intensity": null, "raman_active": false, "kinetic_energy": "O 100%"}, {"frequency_cm-1": 348, "symmetry": "Eg", "relative_intensity": null, "raman_active": true, "kinetic_energy": "O 88%"}, {"frequency_cm-1": 378, "symmetry": "Eu (⊥ c)", "relative_intensity": 100, "raman_active": false, "kinetic_energy": "O 94%"}, {"frequency_cm-1": 380, "symmetry": "Au (∥ c)", "relative_intensity": 2, "raman_active": false, "kinetic_energy": "O 99%"}, {"frequency_cm-1": 407, "symmetry": "Bu", "relative_intensity": null, "raman_active": false, "kinetic_energy": "O 84%", "motion": "stretches Ni–O"}, {"frequency_cm-1": 417, "symmetry": "Au (∥ c)", "relative_intensity": 3, "raman_active": false, "kinetic_energy": "O 99%"}, {"frequency_cm-1": 420, "symmetry": "Ag", "relative_intensity": null, "raman_active": true, "kinetic_energy": "O 81%, Ni 18%"}, {"frequency_cm-1": 420, "symmetry": "Eg", "relative_intensity": null, "raman_active": true, "kinetic_energy": "O 99%"}, {"frequency_cm-1": 466, "symmetry": "Bg", "relative_intensity": null, "raman_active": true, "kinetic_energy": "O 80%, Ni 19%"}, {"frequency_cm-1": 467, "symmetry": "Eu (⊥ c)", "relative_intensity": 47, "raman_active": false, "kinetic_energy": "O 80%, Ni 19%"}, {"frequency_cm-1": 473, "symmetry": "Bu", "relative_intensity": null, "raman_active": false, "kinetic_energy": "O 96%", "motion": "stretches Ni–O"}, {"frequency_cm-1": 491, "symmetry": "Eg", "relative_intensity": null, "raman_active": true, "kinetic_energy": "O 76%, Ni 24%", "motion": "stretches Ni–O"}, {"frequency_cm-1": 502, "symmetry": "Bg", "relative_intensity": null, "raman_active": true, "kinetic_energy": "O 77%, Ni 22%"}, {"frequency_cm-1": 502, "symmetry": "Eu (⊥ c)", "relative_intensity": 1, "raman_active": false, "kinetic_energy": "O 97%"}, {"frequency_cm-1": 511, "symmetry": "Ag", "relative_intensity": null, "raman_active": true, "kinetic_energy": "O 94%", "motion": "stretches Ni–O"}, {"frequency_cm-1": 512, "symmetry": "Au (∥ c)", "relative_intensity": 66, "raman_active": false, "kinetic_energy": "O 71%, Ni 29%", "motion": "stretches Ni–O"}, {"frequency_cm-1": 525, "symmetry": "Ag", "relative_intensity": null, "raman_active": true, "kinetic_energy": "O 88%", "motion": "stretches Ni–O"}, {"frequency_cm-1": 565, "symmetry": "Eu (⊥ c)", "relative_intensity": 6, "raman_active": false, "kinetic_energy": "O 88%", "motion": "stretches Ni–O"}, {"frequency_cm-1": 570, "symmetry": "Bg", "relative_intensity": null, "raman_active": true, "kinetic_energy": "O 97%", "motion": "stretches Ni–O"}, {"frequency_cm-1": 603, "symmetry": "Bg", "relative_intensity": null, "raman_active": true, "kinetic_energy": "O 99%"}]}, "ground_state": {"method": "r²SCAN+U", "program": "dft", "energy_above_hull_meV_per_atom": 148, "magnetic_order": "none"}, "notes_on_the_results": {"notes": ["The Born charges, as means over directions and each element's atoms, are 4.46 for La, 1.05 for Ni and −2.20 for O. A line's dipole needn't follow from the mean Born charges, since their principal values run from 3.82 to 5.52 for La, from −0.18 to 1.97 for Ni and from −3.13 to −1.68 for O.", "The remaining notes are on the crystal's structure and ground state.", "Another structure of this formula, one from the Materials Project in space group Ima2, lies 72 meV per atom below the crystal.", "Another structure of this formula, one from the Materials Project in space group C2/c, lies 56 meV per atom below the crystal."]}, "run_times": {"this_property": ["r²SCAN+U DFPT Γ-point phonons, permittivity and Born charges with their ground state (18 atoms, 72 k-points, further k-points of its own for the field's response): 64 s on 16 vCPUs (AMD EPYC)."]}}